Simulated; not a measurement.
{"formula": "SnTe", "space_group": "Fm-3m", "property": "the electronic and static permittivities, Born charges and optical vibrations at Γ", "method": {"name": "the dielectric response, starting from the crystal as relaxed in RPBE", "program": "our DFT code", "as_run": ["Our DFT code calculated the response to a field and the vibrations at Γ by perturbation theory in RPBE, for the relaxed crystal."], "in_general": "Perturbation theory gives the electronic permittivity and, except in most magnets, the Born charges. Where it can't take the ground state's functional, another stands in. Harmonic vibrations give the ions' part. Against measurements, r²SCAN's electronic permittivity was typically 5% off (HSE06's 2%), at worst 31% high or 66% low, and the top frequency 3%. Across 120 crystals, r²SCAN's static permittivity was typically 4% off below 20, and 21% above. Our DFT code gives the electrons' response and force constants. A repeat uses VASP. Our own scripts take slopes where runs give only forces or Berry phases, impose symmetry and sum rules, find the modes, and apply Gonze and Lee's formulas.", "caveats": ["In our tests r²SCAN's ε∞ was 7% above measurement in GaAs, but 29% in Cu₂O, whose band edge has d states."]}, "notes": ["Our DFT code calculated the response to a field and the vibrations at Γ by perturbation theory in RPBE, for the relaxed crystal."], "caution": "Some of these results are doubtful; see the notes after them.", "structure": {"cell": {"a": 6.486}, "sites": [["Sn", "4a", 0, 0, 0], ["Te", "4b", 0.5, 0.5, 0.5]], "relaxed_in": "RPBE", "starting_structure": "a measured one from the Crystallography Open Database"}, "values": {"electronic_permittivity": null, "static_permittivity": null, "refractive_index": null, "birefringence": null, "lowest_optical_vibration_at_Γ_in_cm⁻¹": null, "highest_vibration_at_Γ_without_the_longitudinal_shift_in_cm⁻¹": null, "highest_vibration_at_Γ_with_the_longitudinal_shift_in_cm⁻¹": null}, "notes_on_the_results": {"notes": ["This tool's values are printed only as calculated, and are too unsure to count as results. In RPBE the least direct gap is only 0.18 eV, which is under the limit that we set for relying on the response to a field.", "Electronic permittivity ε∞, with the ions held: 45.57. Well below the gap and above the vibrations, the mean gives a refractive index of 6.750. In RPBE, whose gaps are usually too narrow, the least direct gap is only 0.18 eV, so the index and the figures that follow from it may be too large. In our tests r²SCAN's ε∞ was 7% above measurement in GaAs, but 29% in Cu₂O, whose band edge has d states.", "Born charges in e, as means over directions: Sn +7.01, Te −7.01.", "The static permittivity is too unsure to count as a result. A vibration at Γ is imaginary, at 55i cm⁻¹, so in RPBE the crystal would distort, unless zero-point motion or heat holds it. The ions' response holds only at a minimum. Moving the atoms along the vibration at 55i cm⁻¹ would lower the space group to I4mm, R3m or Imm2, or further, depending on how its components are combined. From the electrons and the real vibrations alone, the static permittivity would be 45.6.", "Optical vibrations at Γ, without the longitudinal shift, in cm⁻¹: 55i* (×3). Those marked * are infrared-active. With the field that a long polar wave brings, the highest frequency in any direction is 98 cm⁻¹."], "on_the_method": {"caveats": ["This tool's values are printed only as calculated, and are too unsure to count as results.", "In RPBE, whose gaps are usually too narrow, the least direct gap is only 0.18 eV, so the index and the figures that follow from it may be too large.", "The static permittivity is too unsure to count as a result. A vibration at Γ is imaginary, at 55i cm⁻¹, so in RPBE the crystal would distort, unless zero-point motion or heat holds it."]}}, "run_times": {"this_calculation": ["Our DFT code, RPBE DFPT Γ-point phonons, permittivity and Born charges with their ground state (2 atoms, 8×8×8 k-mesh, 12×12×12 non-uniform k-mesh for the field's response in a reduced basis): 82 s on 4 vCPUs (Intel Xeon)."]}}